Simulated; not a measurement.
{"formula": "VRhP", "space_group": "P-62m", "property": "magnetocrystalline anisotropy and orbital moments", "method": {"name": "r²SCAN with spin–orbit coupling, in the projected form, by second variation, summed by tetrahedra, without the spins' canting", "program": "dft", "known_error": "On 20 ferromagnetic metals in our tests, given their measured structures and orders, it had the measured easy direction for 16 and the anisotropy constant within a factor of two for 10, but another order can reverse its sign. r²SCAN has no unique form for spins that can tilt. On 60 random magnets with small cells, in the DFT code but with smearing, older PAW data and coarser k-meshes, the spin–orbit part in its multicollinear form, which we trust less, differed from the projected form's by a median of 21%, and had the other sign for 6."}, "notes": ["The anisotropy is for 0 K, and includes the dipolar energy.", "The remaining notes are on the crystal's structure and ground state.", "r²SCAN can give a metal moments that are too large, or that the real one lacks, and can choose the wrong order.", "r²SCAN's large moments on V made several metals' volumes over 5% too large in our tests."], "caution": "The crystal's structure or ground state is in some doubt; see the notes after the results.", "structure": {"cell": {"a": 6.116, "c": 3.686}, "sites": [["V", "3f", 0.4082, 0, 0], ["Rh", "3g", 0.7401, 0, 0.5], ["P", "1a", 0, 0, 0], ["P", "2d", "1/3", "2/3", 0.5]], "relaxed_in": "r²SCAN", "starting_structure": "a calculated one from the Open Quantum Materials Database"}, "values": {"anisotropy_constant_MJ_per_m3": 0.24, "anisotropy_energy_meV_per_magnetic_atom": 0.06, "easy_axis": "a", "hard_axis": "c", "direction_is_clear_of_the_k_point_error": true}, "ground_state": {"method": "r²SCAN", "program": "dft", "energy_above_hull_meV_per_atom": 35, "magnetic_order": "antiferromagnetic"}, "notes_on_the_results": {"notes": ["In the calculated order, spins are opposed in 2/3 of the V–V pairs at 3.21 Å and in all at 3.69 Å. The real crystal's pattern can be another.", "Spin–orbit coupling is added to the collinear state by second variation. In r²SCAN the spin moments within atomic spheres are V ±1.63 and ±1.56 μB.", "The easiest direction is a. Spins along [120] cost 0.060 meV per magnetic atom more, and along c, the hardest, 0.240. The barrier between the first two is K = 0.243 MJ/m³, to within about 0.007 from the k-points and how they are summed. The order has less symmetry than the crystal, and this is for the domain whose spins are reversed by the shortest step along [110] and kept by that along a.", "In meV per magnetic atom, the energy along [120] less that along a is made of +0.056 from spin–orbit coupling in second variation with smearing, +0.003 from removing the smearing and +0.001 from the dipolar fields between the atoms (without a sample's shape). Half the change in each element's spin–orbit energy is V −0.010, Rh +0.068, P −0.004. That splits what two elements cause together equally between them, and would add up to the first part if second order were exact.", "Orbital moments projected on orthogonalised (Löwdin) atomic orbitals are all under 0.002 μB.", "The dipolar part is summed over the spin density of the run without spin–orbit coupling. It leaves out each atom's field on itself, taking an atom to be all the points that lie nearest to it.", "In its projected form, r²SCAN sees the spin density only along the direction that is being tested, so a tilt of the spins away from that direction has no exchange field. Symmetry lets the spins cant when they lie along some of these directions. The projected form leaves out the energy of that canting, which can exceed the whole anisotropy, and reverse its sign.", "The finest k-mesh has 1,440 points. The directions' energies are summed on it by tetrahedra, which have no smearing but converge more slowly with the k-mesh. The density, the spin and orbital moments and the elements' shares have a Gaussian smearing of 0.1 eV. The PAW data and the cutoff, of 495 eV, are the defaults of the DFT code.", "The remaining notes are on the crystal's structure and ground state.", "The crystal lies 35 meV per atom above another structure of this formula, one built by analogy with a form of NbRhP, in space group Pnma.", "A non-collinear magnetic order, of which none was calculated, is likely to be lower.", "In its magnetic order, a distortion shifts atoms by up to 0.02 Å, which is averaged out in the structure that is given.", "The ground state's bands, in r²SCAN, touch or overlap only slightly, and that functional can close a real gap."]}, "run_times": {"this_property": ["r²SCAN single point (18 atoms, 180 k-points, spin-polarised): 76 s on 8 vCPUs (Intel Xeon).", "NumPy and SciPy, dipolar sum over the spin density: 11 s on 8 vCPUs (Intel Xeon).", "r²SCAN single point with force-theorem magnetic anisotropy, continued from the converged state (18 atoms, 180 k-points, 1,440-point k-mesh for the non-self-consistent bands, spin-polarised): 15 min on 8 vCPUs (Intel Xeon).", "Together these used 2.2 vCPU-hours."]}}